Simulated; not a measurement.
{"film": "amorphous In–Zn oxide (In:Zn = 1:2)", "defect": "one added H", "method": "Plane-wave PAW DFT in VASP 6.6.1, with the potentials In_d, Ga_d_GW, Zn, O and H, at 450 eV, in a periodic amorphous cell of about 72 metal atoms, made self-consistent at the one k-point (¼, ¼, ¼). Each run begins with a rough one in PBEsol, which in a charged cell gives a BRMIX warning, as it starts from neutral atoms. Every run is a single point at a structure that r²SCAN relaxed in our DFT code, in a cell that a learned potential had quenched. A defect's structure is a minimum from a search about one site. It needn't be the lowest there, nor its charge the stable one. The cell has one defect for about 100 O, and a uniform background cancels any charge. Its O are matched to the perfect film's by the least movement, which also names any vacant site, and a distance from the defect is from the nearest of that site and its H. r²SCAN and LAK are meta-GGAs, and HSE06 is a screened hybrid. A quadrupole coupling, as NMR sees it, is C_Q = eQV_zz/h, where V_zz is the largest principal value in size of the electric field gradient at the nucleus, with the atoms at rest and no spin. η is that tensor's asymmetry, from 0 to 1, and near 1 the sign of C_Q means little. Q is 2.85783 for ²H, −25.58 for ¹⁷O, 772 for ¹¹⁵In, 107 for ⁷¹Ga and 122 for ⁶⁷Zn, in mb (Pyykkö, Mol. Phys. 116, 1328, 2018), the last good to 8%. The cores are frozen, so their polarisation is left out. The atoms described are any H, any hydroxyl's O, the nearest metal to any H on metal and, where electrons are trapped, the nearby metal or pair of metals whose spheres gain most s electrons in r²SCAN. Beside an H, those must also match the metals that hold the electrons in our DFT code. If that leaves no O or no metal, the most changed one is added, which is that within 4 Å whose 1s level the defect moves most, up or down. In, Ga and Zn count as bonded to O within 2.65, 2.35 and 2.5 Å, and to H within 2.45, 2.2 and 2.25, and H to O within 1.3.", "film's_making": "The film is modelled by 7 cubic, periodic and stoichiometric cells of 156 atoms, with no surface and no hydrogen of their own. A learned potential cooled each from a melt, at 10 K/ps from 1,900 to 700 K, at no pressure. 1 more of this film's cells was dropped for beginning to crystallise. r²SCAN relaxed the cells to zero pressure, though a cube keeps a shear stress of about 1 GPa, and aged them: it put a vacancy (neutral, and +2) or a proton at each O, or a hydride beside each metal atom, relaxed, undid that and relaxed again, and kept any form that was over 0.04 eV lower with no O–O or metal–metal bond. A wider search can still find lower ones. A sputtered or ALD film isn't made so, and its structure may differ.", "known_errors": "Against PySCF's r²SCAN with all electrons in 11 small molecules, the gradients at In, Ga and Zn were on average 10 to 12% too small with the usual potentials, and 2 to 4% with semicore ones, which free the next s and p shells. With either they were about 4% too small at O, and 3% too large at H. In four cells of amorphous InGaZnO₄, semicore potentials raised In's by 10%, Ga's by 9% and Zn's by 4%. No value here is corrected for that. In five defects' cells with the usual potentials, a cutoff of 600 eV or four k-points moved an element's in r²SCAN by under 1% on average. No larger cell was tried, and no second code has repeated a film.", "lab_check": "Against seven measured couplings of Zn, Ga and O in crystalline oxides and hydroxides, r²SCAN's median miss was 20%, which misses our bar of 15%, LAK's 20% and HSE06's 18%. r²SCAN's were 20 to 26% too small at three Ga, 43% at the one Zn, and up to 17% too large at three O. With semicore potentials, which we tried afterwards, its median miss was 18%. We found none at In or H, or in a film.", "series": "Quadrupole couplings: added H atoms in amorphous In–Zn oxide (In:Zn = 1:2)", "cell": {"name": "cell 6, site 146", "atoms_with_no_defect": "In24 Zn48 O84", "side_Å": 12.61, "film's_density_g/cm³": 6.17}, "charge": "−1", "hydrogen_is": "a hydroxyl", "atoms_within_4_Å_of_the_defect_or_described_below,_by_their_numbers_in_this_cell,_xyz_in_Å": "H 156: 0.00 0.00 0.00; O 111: 0.17 -0.40 0.86; O 73: -0.28 2.36 -0.07; In 5: -0.16 1.42 2.09; In 14: 2.40 -0.39 0.91; In 4: -1.38 -2.22 -0.87; O 128: -1.62 -0.53 -2.26; In 15: -1.37 1.65 -1.88; O 143: 2.60 1.06 -0.89; O 134: 1.93 1.65 1.71; O 110: -2.88 1.33 -0.35; O 136: 2.48 -2.06 -0.27; O 93: 0.64 1.52 -2.80; Zn 31: 1.10 -2.77 -1.45; In 9: 1.76 2.80 -0.10; O 137: -2.21 1.22 2.33; O 102: -2.99 -1.83 0.43; Zn 65: -3.34 -0.06 1.23; O 146: 1.33 -1.59 -2.97; In 19: 2.36 0.21 -2.83; Zn 39: 0.60 -1.65 3.38; Zn 60: -0.38 -1.08 -3.67; O 83: -0.10 0.10 3.89", "about_this_form": ["Its H is bonded as at charge +1, and metals nearby trap the two further electrons. Except in Ga-rich films with no In, such forms nearly always lie over their site's form at +1 in HSE06, even with the Fermi level at the conduction edge.", "The film doesn't go back once this defect is undone, so its changes include a lasting rearrangement."], "nuclei": [{"nucleus": "²H of atom 156", "is": "a hydroxyl's H", "neighbours_(and_how_many_O_each_metal_has)": "nearest O at 0.968 and 2.38 Å; its O has In at 2.22 Å (6 O), In at 2.23 Å (6 O)", "C_Q_MHz": {"r²SCAN": 0.303, "LAK": 0.304, "HSE06": 0.306}, "η": {"r²SCAN": 0.0, "LAK": 0.0, "HSE06": 0.01}}, {"nucleus": "¹⁷O of atom 111", "is": "a hydroxyl's O", "neighbours_(and_how_many_O_each_metal_has)": "In at 2.22 Å (6 O), In at 2.23 Å (6 O); H at 0.968 Å", "from_the_defect_Å": 0.97, "in_the_perfect_film": "In at 2.10 Å (5 O), In at 2.16 Å (6 O), In at 2.19 Å (6 O)", "moved_from_there_Å": 0.2, "in_the_perfect_film_in_r²SCAN": {"C_Q_MHz": 3.5, "η": 0.75}, "C_Q_MHz": {"r²SCAN": -7.12, "LAK": -7.45, "HSE06": -7.06}, "η": {"r²SCAN": 0.23, "LAK": 0.22, "HSE06": 0.24}}, {"nucleus": "¹¹⁵In of atom 4", "is": "a metal with a share of the trapped electrons", "neighbours": "O at 2.11, 2.21 and 2.22 Å; nearest metal Zn at 2.61 Å", "from_the_defect_Å": 2.76, "in_the_perfect_film": "O at 2.07, 2.10, 2.11, 2.15 and 2.51 Å; nearest metal Zn at 3.08 Å", "moved_from_there_Å": 0.9, "s_electrons_gained_in_r²SCAN": 0.23, "in_the_perfect_film_in_r²SCAN": {"C_Q_MHz": -146, "η": 0.6}, "C_Q_MHz": {"r²SCAN": -426, "LAK": -440, "HSE06": -451}, "η": {"r²SCAN": 0.37, "LAK": 0.35, "HSE06": 0.37}}, {"nucleus": "⁶⁷Zn of atom 31", "is": "a metal with a share of the trapped electrons", "neighbours": "O at 1.94, 1.95 and 2.00 Å; nearest metal In at 2.61 Å", "from_the_defect_Å": 3.31, "in_the_perfect_film": "O at 1.96, 1.98, 2.03 and 2.08 Å; nearest metal Zn at 2.77 Å", "moved_from_there_Å": 0.71, "s_electrons_gained_in_r²SCAN": 0.07, "in_the_perfect_film_in_r²SCAN": {"C_Q_MHz": -18.7, "η": 0.27}, "C_Q_MHz": {"r²SCAN": 11.6, "LAK": 11.3, "HSE06": 11.5}, "η": {"r²SCAN": 0.41, "LAK": 0.43, "HSE06": 0.41}}], "other_atoms_within_4_Å": {"columns": "the atom (and its neighbours), its distance from the defect in Å, C_Q in MHz in the perfect film in r²SCAN, the same here in r²SCAN, LAK and HSE06, and η here in r²SCAN", "rows": ["O 73 (In4) 2.38 2.08 1.81 1.67 1.93 0.36", "In 5 (6 O) 2.53 -200 231 228 239 0.75", "In 14 (6 O) 2.59 160 -157 -158 -165 0.93", "O 128 (In2Zn2) 2.83 2.00 -0.96 -0.90 -1.09 0.42", "In 15 (6 O) 2.85 -148 -148 -146 -157 0.76", "O 143 (In3Zn) 2.95 -1.92 -2.09 -1.88 -2.25 0.51", "O 134 (In4) 3.06 -2.82 -2.49 -2.30 -2.67 0.84", "O 110 (In3Zn) 3.19 -2.79 -2.80 -2.64 -2.94 0.75", "O 136 (InZn3) 3.24 -2.08 -2.98 -2.79 -3.14 0.87", "O 93 (In3) 3.25 4.61 4.95 4.59 5.24 0.23", "In 9 (5 O) 3.31 293 302 298 323 0.47", "O 137 (In2Zn2) 3.44 2.45 2.80 2.56 2.98 0.40", "O 102 (InZn3) 3.54 -2.35 -2.54 -2.43 -2.58 0.07", "Zn 65 (5 O) 3.56 11.3 11.6 11.9 11.9 0.72", "O 146 (InZn3, was In2Zn2) 3.62 2.88 -2.11 -1.92 -2.34 0.86", "In 19 (5 O) 3.69 -180 -165 -163 -174 0.64", "Zn 39 (4 O) 3.81 -22.0 -22.4 -22.8 -23.3 0.68", "Zn 60 (4 O) 3.85 21.3 23.2 23.7 23.6 0.17", "O 83 (In2Zn2) 3.89 1.52 1.14 1.14 -1.24 0.95"]}, "run_times": ["r²SCAN ground state, with core levels and field gradients, in VASP, 2 runs (156 to 157 atoms): 397 to 660 s each on 16 vCPUs (AMD EPYC, Intel Xeon).", "LAK ground state, with core levels and field gradients, in VASP (157 atoms): 714 s on 16 vCPUs (Intel Xeon).", "HSE06 ground state, with core levels and field gradients, in VASP (157 atoms): 2,408 s on 16 vCPUs (Intel Xeon)."]}